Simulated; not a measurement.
{"material": "amorphous Al₄₀Mg₃₁Si₂₉ oxide", "nominal_atomic_percent": {"Al": 16.06, "Mg": 12.45, "O": 59.84, "Si": 11.65}, "how_its_cells_were_made": "The learned potential PET-MAD-S 1.6 cooled 6 melts of about 100 atoms (starting temperature 3600 to 4200 K) at 80 to 91 K/ps, with its pressure corrected to DFT's, to 45% of their starting temperature, and then to 300 K in a few ps. VASP, in r²SCAN+rVV10 without spin, then relaxed each glass's atoms and volume at 0 K. Springs kept the hot anions from pairing. So fast a quench leaves more disorder than a real glass has, and the composition may really crystallise or unmix.", "cell": "Number 2 of 6. One cell's values scatter about the glass's.", "atoms_in_the_cell": {"Al": 16, "Mg": 13, "O": 59, "Si": 11}, "structure": {"method": "A learned potential's quench, last relaxed in r²SCAN+rVV10 by our DFT code.", "cubic_cell_side_angstrom": 10.485, "positions_angstrom": {"Al": [[6.85, 0.55, 5.24], [2.25, 8.73, 7.48], [6.77, 4.72, 1.83], [2.62, 1.35, 7.51], [5.69, 6.05, 6.02], [10.07, 7.19, 6.9], [4.75, 10.44, 8.67], [9.1, 6.18, 1.97], [2.9, 4.3, 6.13], [3.5, 9.74, 2.66], [5.71, 10.15, 1.07], [1.36, 4.6, 3.56], [2.14, 7.19, 5.29], [0.86, 7.59, 2.4], [3.86, 9.99, 5.68], [3.23, 1.41, 0.39]], "Mg": [[5.8, 3.62, 4.49], [1.09, 5.19, 0.83], [0.53, 0.36, 9.43], [8.33, 2.66, 6.7], [2.68, 1.95, 4.35], [9.39, 8.17, 4.43], [9.9, 1.86, 4.33], [7.83, 0.91, 9.71], [8.66, 9.83, 2.17], [10.29, 8.12, 9.97], [2.63, 8.08, 10.27], [3.7, 4.45, 9.74], [5.15, 2.63, 7.05]], "O": [[1.32, 7.34, 6.84], [7.36, 6.39, 1.31], [7.66, 5.11, 8.79], [1.78, 3.99, 9.97], [9.34, 6.38, 5.48], [1.08, 2.95, 4.0], [0.28, 5.68, 2.67], [3.12, 2.52, 6.26], [2.21, 5.43, 4.91], [9.28, 0.07, 8.59], [7.43, 2.49, 8.51], [9.59, 5.36, 0.36], [7.05, 5.01, 5.58], [10.24, 9.87, 0.59], [4.61, 4.63, 5.99], [9.57, 7.89, 2.36], [6.84, 3.79, 0.34], [1.16, 1.99, 8.32], [5.8, 0.92, 2.27], [6.0, 0.14, 9.83], [1.25, 7.15, 0.71], [9.61, 8.85, 6.44], [5.58, 6.83, 7.55], [1.08, 7.84, 4.12], [2.49, 4.63, 2.17], [4.94, 8.74, 2.72], [6.47, 2.22, 5.71], [9.94, 3.95, 8.63], [5.54, 9.84, 4.94], [9.18, 3.66, 5.21], [3.98, 8.77, 8.6], [8.22, 5.34, 3.27], [4.61, 0.57, 7.04], [1.39, 9.02, 9.03], [2.23, 10.34, 6.73], [3.38, 8.27, 5.95], [8.14, 1.23, 1.21], [10.4, 0.32, 3.02], [3.43, 1.12, 9.15], [6.94, 3.23, 2.87], [8.42, 7.81, 9.88], [1.86, 9.23, 2.06], [1.88, 4.47, 7.5], [7.91, 1.01, 3.81], [5.73, 7.64, 10.11], [7.45, 10.31, 6.71], [5.08, 5.01, 2.15], [3.6, 6.42, 9.46], [3.93, 2.96, 0.84], [9.57, 1.11, 6.16], [9.97, 6.52, 8.48], [3.89, 10.33, 0.99], [1.56, 1.15, 0.88], [4.07, 3.06, 3.59], [5.22, 3.81, 8.68], [5.63, 7.13, 4.69], [3.18, 0.13, 4.12], [7.09, 9.08, 1.22], [7.58, 8.79, 3.86]], "Si": [[0.76, 10.47, 1.71], [1.05, 3.61, 8.58], [7.21, 1.68, 2.46], [7.19, 7.71, 0.34], [9.03, 10.31, 6.99], [6.0, 8.53, 4.01], [6.76, 3.79, 9.24], [9.21, 5.31, 9.25], [8.51, 5.08, 4.87], [3.93, 3.88, 2.21], [4.81, 7.29, 8.84]]}}, "density": {"method": "The volume that VASP's r²SCAN+rVV10 gave after the learned potential's quench.", "known_error": "It was 4% from the measured density (root mean square) in 45 oxide glasses and dense films.", "g_per_cm3": 2.88}, "thermal_conductivity": {"method": "Calculated by the harmonic theory of Allen and Feldman, in r²SCAN+rVV10 without spin, by our plane-wave PAW DFT code. That relaxed the cell's atoms again at its volume, to 0.003 eV/Å, and found its force constants by perturbation theory, at 500 eV and Γ. They were interpolated to 4×4×4 wavevectors, with the long-ranged forces of the Born charges. A mode's diffusivity sums its couplings to the others by the heat flux, and we gave that sum's delta function a Gaussian's standard deviation of 1.4 meV, which is four spacings of the lower half of the modes. The modes have Bose–Einstein statistics, and the structure is frozen at every temperature. Anharmonicity, the long free paths of sound waves, any electrons' heat and a film's interfaces are left out.", "known_error": "It usually reads low, and it failed its check on films. For about 55 bulk oxide glasses at room temperature, it gave a median 0.8 of the measured value, and 0.65 to 1.1 for eight in ten. About a quarter of those were measured as diffusivities, which we multiplied by our own heat capacities. For 19 oxide and nitride films the median was 0.8 too, but that range was 0.5 to 1.6, and it predicted the changes between one laboratory's films no better than assuming none. In–Zn and In–Ga–Zn oxides read 0.45 to 0.75, and no oxide of Hf or Zr could be checked. Other temperatures are nearly unchecked, and the cold values can be much lower still, as Si₃N₄'s was at 100 K.", "at_300_k_w_per_m_k": 1.25, "along_x_y_and_z_at_300_k_w_per_m_k": [1.22, 1.18, 1.36], "by_temperature_w_per_m_k": {"100 K": 0.546, "150 K": 0.821, "200 K": 1.02, "250 K": 1.15, "300 K": 1.25, "400 K": 1.38, "500 K": 1.45, "600 K": 1.5}}, "dielectric_response": {"method": "Perturbation theory in r²SCAN+rVV10 by our DFT code, on a shifted 2×2×2 mesh, with the ions' part from the harmonic modes at Γ. One soft mode can dominate that part in a cell.", "known_error": "These weren't themselves checked against measurements. In 356 oxide cells both constants were a median 2% above those of a method in VASP, whose static constant erred by about 25% against measured oxides. That one was 1.6 to 1.8 times too high for five of nine films with much La or Zr, and only 0.4 to 0.6 of the four highest measured constants, those of Nb₂O₅, SrTa₂O₆, LaLuO₃ and a bismuth borate.", "electronic_dielectric_constant": 2.64, "static_dielectric_constant": 10.2, "mean_born_charges_e": {"Al": 2.7, "Mg": 2.04, "O": -1.75, "Si": 3.05}}, "run_times": ["r²SCAN+rVV10 relaxation, perturbation theory with a field and Allen–Feldman sums in our DFT code (99 atoms): 483 s on 16 vCPUs (AMD EPYC)."]}